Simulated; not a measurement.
{"formula": "Ba2Pd4InSn", "space_group": "P-3m1", "property": "orbital make-up of the electronic states", "method": {"name": "r²SCAN, with Löwdin's projections of the states", "program": "our DFT code", "known_error": "In our tests on 61 crystals, our DFT code and VASP agreed within 0.05 eV on a centre and 1 point on a share nine times in ten, but another choice of orbitals often changes a share by 10 to 60% of itself, and typically moves a centre by 0.1 eV, or by 0.3 for an early metal's d and 0.7 for a metal's p."}, "notes": ["Our DFT code projects the states on free atoms' orbitals, made orthogonal by Löwdin's method, and our own script averages over energy, so counts and shares are approximate.", "A shell's centre is the mean energy of the middle 80% of its filled states, over all its element's atoms, and its marks are the means around their 10% and 90% points. Its count includes its share of the bonds, so a formally empty shell has one too.", "Energies are from the Fermi level, and states are counted down to −12 eV, or −17 for Ba 5p, In 5s, In 5p, Sn 5s and Sn 5p. A shell may have gaps between its marks, so its centre is a mean and needn't be a level. Weight in a distant band can pull a mark far out, and the centre too.", "Densities of states are of both spins, and are converged to about 5%, except beside narrow peaks and in dips. Those at the Fermi level are averaged over about 0.1 eV, so beside a steep edge they take in its tail.", "The rest of the states lies in shells that aren't named, such as most elements' outer s, or in no orbital, as between the atoms. Most metals' empty p shells aren't projected on, so their neighbours' counts and shares take in part of that weight.", "The empty d shell of Ba is projected on for the shares, and not for the counts.", "The d shell of Ba is wide enough to take in part of the neighbours' states, so its weight at the Fermi level can be too high.", "These states are calculated without spin–orbit coupling, which would split Ba 5p, In 5p and Sn 5p."], "values": {"filled_shells": {"Ba 5p": {"electrons_per_atom": 6.0, "centre_eV": -13.86, "lower_mark_eV": -14.0, "upper_mark_eV": -13.7}, "Pd 4d": {"electrons_per_atom": 9.5, "centre_eV": -2.87, "lower_mark_eV": -4.2, "upper_mark_eV": -1.8}, "In 5s": {"electrons_per_atom": 1.4, "centre_eV": -5.87, "lower_mark_eV": -7.1, "upper_mark_eV": -1.7}, "In 5p": {"electrons_per_atom": 2.3, "centre_eV": -2.47, "lower_mark_eV": -4.9, "upper_mark_eV": -0.3}, "Sn 5s": {"electrons_per_atom": 1.5, "centre_eV": -7.73, "lower_mark_eV": -8.6, "upper_mark_eV": -2.6}, "Sn 5p": {"electrons_per_atom": 3.1, "centre_eV": -2.67, "lower_mark_eV": -4.9, "upper_mark_eV": -0.3}}, "states_at_the_fermi_level_per_eV_per_atom": 0.46, "mean_states_per_eV_per_atom_in_ranges_from_the_fermi_level": {"−1.5 to 0 eV": 0.43, "−0.3 to 0 eV": 0.48, "0 to 0.3 eV": 0.53, "0 to 1.5 eV": 0.57}, "shares_at_the_fermi_level_percent": {"Pd 4d": 25, "Sn 5p": 21, "Ba 5d": 21, "In 5p": 15, "In 5s": 2, "Sn 5s": 1, "the rest": 16}, "states_at_the_fermi_level_per_eV_per_atom_of_its_element": {"Ba 5d": 0.38, "Pd 4d": 0.23, "In 5s": 0.055, "In 5p": 0.55, "Sn 5s": 0.033, "Sn 5p": 0.77}}, "structure": {"cell": {"a": 4.655, "c": 11.088}, "sites": [["Ba", "2d", "1/3", "2/3", 0.2533], ["Pd", "2d", "1/3", "2/3", 0.5432], ["Pd", "2d", "1/3", "2/3", 0.9609], ["In", "1a", 0, 0, 0], ["Sn", "1b", 0, 0, 0.5]], "relaxed_in": "r²SCAN", "starting_structure": "a calculated one from the Open Quantum Materials Database"}, "ground_state": {"method": "r²SCAN", "program": "our DFT code", "energy_above_hull_meV_per_atom": 20, "magnetic_order": "none"}, "notes_on_the_results": {"notes": ["Within 1.5 eV of the Fermi level the density of states, per eV and atom and averaged over about 0.1 eV, is highest (0.87) at +1.45 eV. Within 1.5 eV of the Fermi level it is lowest (0.30) at −0.95 eV."]}, "run_times": {"this_property": ["Our DFT code, r²SCAN single point with density of states, 2 runs (8 atoms, 324 k-points, 1,536-point k-mesh for the density of states): 18 to 19 s each on 16 vCPUs (AMD EPYC).", "Of these, the runs added for the analysis of the shells (methods run: r²SCAN) used 5.1 vCPU-minutes.", "Of these, the runs added for the analysis of the Fermi level (methods run: r²SCAN) used 4.8 vCPU-minutes.", "A calculation may also rest on runs that weren't added for it."]}}